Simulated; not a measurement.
{"formula": "VOSe", "space_group": "P3m1", "property": "electric field gradients and quadrupole couplings", "method": {"name": "r²SCAN+rVV10", "program": "dft", "known_error": "In our tests on 74 crystals, none a known magnet or with a U, 83 quadrupole couplings lay typically 10% from the measured ones, but small ones can be far off, and in four salts with nearly degenerate d orbitals Fe's Mössbauer splittings were mostly 1.6 to 3 times too large."}, "notes": ["The gradients are for atoms at rest. Vzz is the tensor's principal value of largest size. A coupling is the size of eQVzz/h, for the isotope's tabulated quadrupole moment Q (Stone, IAEA, INDC(NDS)-0833, 2021).", "The gradients are those of the magnetic state, whose order, uneven filling of the orbitals or slight distortion can give a site a gradient or an asymmetry that the structure's symmetry forbids. Where it makes a site's atoms differ, the largest is given. An NQR line leaves out the hyperfine field of that order, which would split it.", "The remaining notes are on the crystal's structure and ground state.", "Without a U, r²SCAN+rVV10 can turn an insulating oxide or halide with moments into a metal.", "r²SCAN+rVV10 can give a metal moments that are too large, or that the real one lacks, and can choose the wrong order."], "caution": "Some of these results are doubtful; see the notes after them.", "values": {"sites": {"V": {"Vzz_1e21_V_per_m2": 4.86, "asymmetry": 0.0, "Vzz_axis": "along c", "isotope": "51V", "quadrupole_coupling_size_MHz": 6.11, "highest_NQR_line_MHz": 1.31}, "O": {"Vzz_1e21_V_per_m2": -0.85, "asymmetry": 0.0, "isotope": "17O", "quadrupole_coupling_size_MHz": 0.528, "highest_NQR_line_MHz": 0.158}, "Se": {"Vzz_1e21_V_per_m2": -17.2, "asymmetry": 0.0}}}, "structure": {"cell": {"a": 3.14, "c": 5.467}, "sites": [["V", "1a", 0, 0, 0], ["O", "1b", "1/3", "2/3", 0.1269], ["Se", "1c", "2/3", "1/3", 0.6755]], "relaxed_in": "r²SCAN+rVV10", "starting_structure": "a calculated one from the Alexandria database"}, "ground_state": {"method": "r²SCAN+rVV10", "program": "dft", "energy_above_hull_meV_per_atom": 184, "magnetic_order": "ferromagnetic"}, "notes_on_the_results": {"notes": ["By Löwdin's projections, V's d orbitals hold 3.52 electrons, and dxy + dx²−y² − (dxz + dyz)/2 − dz² is +0.05, with z along the axis of Vzz. These counts move charge from anions to cations, so they compare only between sites with like neighbours, and to about 0.03 electron. A positive imbalance makes Vzz more positive, but uneven p orbitals, which aren't counted, often outweigh it.", "At O and Se, a coarser mesh of k-points may change the gradient by up to a quarter, or by 0.04 × 10²¹ V/m² where it is small."]}, "run_times": {"this_property": ["r²SCAN+rVV10 single point with electric field gradients, 2 runs (3 atoms, spin-polarised): 37 s (10,125 k-points) and 70 s (27,216 k-points) on 16 vCPUs (AMD EPYC).", "r²SCAN+rVV10 single point (3 atoms, 5,184 k-points, spin-polarised): 19 s on 16 vCPUs (AMD EPYC).", "Together these used 34 vCPU-minutes."]}}